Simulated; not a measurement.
{"formula": "Rb3PmTb2Se6", "space_group": "C2/m", "property": "refractive index and optical absorption", "method": {"name": "r²SCAN+rVV10 by independent particles, moved to HSE06's gap, without excitons, local fields, phonons or spin–orbit coupling", "program": "our DFT code", "known_error": "We have no test with 4f electrons held in the core, and in our tests on 54 other crystals with direct gaps over 1.2 eV, it missed the refractive index measured below the gap by 3% on average."}, "notes": ["The 4f electrons of Pm and Tb are held in the core, so every transition from or to them is missing, and the real crystal can absorb light below these onsets.", "The onsets share the error of HSE06's gap. In our tests on six semiconductors with 4f electrons in the core, HSE06's gap was narrower than the measured one, mostly an edge of absorption, by 0.35 eV on average and by up to 0.6.", "Coordinates of k are in the reciprocal axes of the conventional cell.", "The remaining notes are on the crystal's structure and ground state.", "Pm and Tb are calculated as trivalent, with their 4f electrons held in the core, so those moments and levels are left out. Their PAW files are pslibrary's, regenerated with an added f projector that was set by agreement with VASP.", "The gap in r²SCAN+rVV10 is usually too narrow, but the 4f levels that are left out, above all Pr's and Tb's, can really lie inside a wide gap, and make the real one narrower still."], "structure": {"cell": {"a": 7.344, "b": 12.72, "c": 8.272, "beta": 107.22}, "sites": [["Rb", "2a", 0, 0, 0], ["Rb", "4g", 0, 0.3347, 0], ["Pm", "2d", 0, 0.5, 0.5], ["Tb", "4h", 0, 0.1668, 0.5], ["Se", "4i", 0.2275, 0, 0.6992], ["Se", "8j", 0.236, 0.3306, 0.6997]], "relaxed_in": "r²SCAN+rVV10", "starting_structure": "a calculated one from the Alexandria database"}, "values": {"refractive_index_at_long_wavelengths": 2.27, "electronic_permittivity": 5.17, "refractive_index_at_589_nm": 2.42, "refractive_index_at_589_nm_by_polarisation": {"perpendicular to the ab plane": 2.31, "along b": 2.47, "along a": 2.47}, "birefringence_at_long_wavelengths": 0.114, "birefringence_at_589_nm": 0.159, "abbe_number": 11, "onset_of_direct_absorption_at_1_per_μm_eV": 3.37, "onset_above_band_gap_eV": 0.7, "onset_of_direct_absorption_at_10_per_μm_eV": 3.47, "direct_absorption_at_589_nm_per_μm": 0, "efficiency_of_an_ideal_solar_cell_0.5_μm_thick_by_direct_absorption_percent": 1.5}, "ground_state": {"method": "r²SCAN+rVV10", "program": "our DFT code", "energy_above_hull_meV_per_atom": 1, "magnetic_order_without_4f_moments": "none"}, "notes_on_the_results": {"notes": ["Every transition is moved up by 0.51 eV, which makes the least direct gap 3.15 eV, as in HSE06. The band gap in HSE06 is 2.67 eV, and without phonons nothing is absorbed between the two.", "The transition across r²SCAN+rVV10's least direct gap, at a point near k = (0, 0.89, 0), is forbidden or nearly so: its Kane energy 2|p|²/m is under 0.01 eV. The first transition at that point whose mean Kane energy is 1 eV or more lies 0.33 eV higher.", "The polarisations' onsets lie close together: their spread, from where one reaches 1 per μm to where all do, is 0.06 eV.", "Up to 10 eV, the mean ε₂, smoothed by 0.1 eV, has peaks of 8.5 at 4.0 eV and 7.9 at 6.6 eV.", "Sunlight (AM1.5G) offers 4.3 mA/cm² above the band gap of 2.67 eV, of which a film 500 nm thick on a mirror, with no reflection at its front, absorbs 0.7 by direct transitions. With only the radiative loss of a perfect absorber with that gap, a film's efficiency would be 1.5%. With so indirect a gap a real film also absorbs with a phonon's help, as silicon does, and could be far more efficient."]}, "run_times": {"this_property": ["Our DFT code, HSE06 single point with band energies (12 atoms, 3×3×3 k-mesh, bands at 6 k-points): 1.9 min on 16 vCPUs (AMD EPYC).", "Our DFT code, r²SCAN+rVV10 single point with independent-particle optics (12 atoms, 48 k-points, 158 bands, k·p interpolation between the k-points): 3.2 min on 4 vCPUs (Intel Xeon).", "Our DFT code, r²SCAN+rVV10 single point with independent-particle optics (12 atoms, 48 k-points, 1 k-point for the optics, 43 empty bands): 51 s on 4 vCPUs (Intel Xeon).", "Together these used 46 vCPU-minutes."]}}